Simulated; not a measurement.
{"formula": "C24H26N4Ni2O16", "space_group": "P-1", "property": "band gap and magnetic moments under pressure", "method": {"name": "r²SCAN+rVV10, from cells of slightly less and more volume with the shape and atoms relaxed, at 0 K", "program": "dft", "known_error": "In our tests of r²SCAN on nine mostly stiff crystals without moments, the gap's dE/d ln V was on average 1.0 eV from the measured one and its dE/dP 7 meV per GPa, though a soft crystal's error per GPa can be many times that, and those tests say nothing of a magnet's slopes."}, "notes": ["Its molecules, chains or layers are only weakly bound to one another, so the modulus, and any slope per GPa, is rough.", "The remaining notes are on the crystal's structure and ground state.", "Without a U, the gap in r²SCAN+rVV10 of a compound with moments on an open d shell can be several times too narrow.", "r²SCAN+rVV10 can choose the wrong magnetic order, or give one to a crystal that really has none."], "caution": "Some of these results are doubtful; see the notes after them.", "structure": {"cell": {"a": 7.53, "b": 10.08, "c": 10.686, "alpha": 105.96, "beta": 105.54, "gamma": 109.29}, "sites": [["N", "2i", 0.0751, 0.2577, 0.2061], ["N", "2i", 0.3969, 0.9107, 0.6601], ["H", "2i", 0.0223, 0.3835, 0.7067], ["H", "2i", 0.0788, 0.049, 0.7445], ["H", "2i", 0.1362, 0.8937, 0.3447], ["H", "2i", 0.1904, 0.5857, 0.9557], ["H", "2i", 0.1985, 0.5725, 0.483], ["H", "2i", 0.1649, 0.2684, 0.9363], ["H", "2i", 0.3577, 0.9884, 0.8467], ["H", "2i", 0.3733, 0.3325, 0.9138], ["H", "2i", 0.4056, 0.8329, 0.4631], ["H", "2i", 0.4121, 0.5951, 0.7122], ["H", "2i", 0.4018, 0.5225, 0.1163], ["H", "2i", 0.4528, 0.3662, 0.7283], ["H", "2i", 0.4475, 0.3072, 0.1239], ["Ni", "2i", 0.3653, 0.127, 0.2469], ["C", "2i", -0.0045, 0.4847, 0.7317], ["C", "2i", 0.0546, 0.7247, 0.8974], ["C", "2i", 0.0815, 0.9806, 0.5335], ["C", "2i", 0.0885, 0.5956, 0.8692], ["C", "2i", 0.1269, 0.4914, 0.3737], ["C", "2i", 0.1475, 1.0047, 0.6767], ["C", "2i", 0.1581, 0.8575, 0.0395], ["C", "2i", 0.1641, 0.3624, 0.3435], ["C", "2i", 0.1768, 0.9168, 0.456], ["C", "2i", 0.2963, 0.338, 0.4605], ["C", "2i", 0.304, 0.9694, 0.7356], ["C", "2i", 0.3306, 0.8833, 0.5217], ["O", "2i", 0.0987, 0.8428, 0.1359], ["O", "2i", 0.1002, 0.1328, 0.1648], ["O", "2i", 0.302, 0.9753, 0.0534], ["O", "2i", 0.318, 0.4112, 0.5833], ["O", "2i", 0.3132, 0.3334, 0.9859], ["O", "2i", 0.3785, 0.2491, 0.433], ["O", "2i", 0.4781, 0.6316, 0.1789], ["O", "2i", 0.4698, 0.6965, 0.7888]], "relaxed_in": "r²SCAN+rVV10", "starting_structure": "a measured one from the Crystallography Open Database"}, "values": {"gap_slope_with_pressure_meV_per_GPa": 17.0, "gap_slope_with_log_volume_eV": -0.26, "least_direct_gap_slope_with_log_volume_eV": -0.37, "log_moment_slope_with_log_volume": 0.01, "hydrostatic_bulk_modulus_GPa": 15.2}, "ground_state": {"method": "r²SCAN+rVV10", "program": "dft", "energy_above_hull_meV_per_atom": 219, "band_gap_eV": 2.11, "magnetic_order": "antiferromagnetic"}, "notes_on_the_results": {"notes": ["With 2% less and more volume (steps of 0.02 in ln V), and the shape and atoms relaxed, in the same magnetic order, the pressure changes by +0.32 and −0.28 GPa, which is a bulk modulus of 15.2 GPa. Each 1% of volume changes a by 0.15%, b by 0.60% and c by 0.44%, and the angles too.", "The r²SCAN+rVV10 gap changes by +4 meV when squeezed and by −6 meV when stretched, so dE/d ln V is −0.26 eV and dE/dP is 17.0 meV per GPa.", "The least direct gap changes by +6 meV when squeezed and by −9 meV when stretched, so its dE/d ln V is −0.37 eV and its dE/dP is 24.5 meV per GPa.", "The integral of the spin density's size, which is 0.06 μB per atom, changes by −0.02% when squeezed and by +0.02% when stretched, so d ln m/d ln V is 0.01.", "A slope of under 1 eV in the volume is within the method's error, so even its sign is unsure.", "The remaining notes are on the crystal's structure and ground state.", "Its volume ends 7% smaller than in the measured structure from which it began. The calculation leaves out thermal and zero-point expansion."]}, "run_times": {"this_property": ["r²SCAN+rVV10 relaxation in a fixed cell, 11 runs (72 atoms, 72 k-points, spin-polarised): from 8.4 min (3 steps) to 20 min (9 steps) on 16 vCPUs, summing to 2.5 h.", "r²SCAN+rVV10 single point with band energies, 3 runs (72 atoms, 72 k-points, bands at 68 k-points, spin-polarised): 2.1 to 9.8 min each on 16 vCPUs, summing to 18 min.", "Together these used 45 vCPU-hours."]}}